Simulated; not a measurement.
{"subject": "A step of wet etching: the Zr–O bond of Zr(OH)₃–OZr(OH)₃, attacked in water by water, with 4 further water molecules", "context": "The cluster is a free molecule that stands for one site of ZrO₂, with no lattice to hold it. A metal starts with at most four neighbours here, fewer than it has in many solids, and so may react far more easily than its film. Its levels include its uptake of water, which is taken to be fast, so they aren't like for like with a nonmetal's. It can take up only the case's own few waters, which it shares with any second metal, so it may still have too few. The etchant is met in rinses and every aqueous bath. Clusters and etchants are crossed systematically, so this needn't be a workable etch, and one step's rate isn't a film's etch rate.", "cluster_smiles": "[OH][Zr]([OH])([OH])[O:2][Zr:1]([OH])([OH])[OH]", "etchant_smiles": "[OH2:3]", "numbered_atoms": "1 is the centre, 2 leaves it, and 3 or an atom like it attacks. Protons on N, O, S and halogens are free to move, so the names are of the starting forms.", "total_charge": 0, "method": {"search": "A learned potential (OrbMol-v2), with a correction for the solvent that we fitted to DFT, searched at random for the complexes, intermediates and saddles, with protons passing directly or by way of the other molecules. It kept only paths on which the named etchant breaks the named bond, though a water may bind the centre too, and which leave the cluster's other bonds whole. So an attack by another of the molecules, on another bond or on a capping group may be faster. It also left out structures with a further bridge to a metal, which can be much lower. Most of that search ran on a quicker network that we taught to copy the potential, which then refined the lowest. A second search tried more of the waters on each metal, and other ways of sharing them and their protons, at the minima and saddles of the likelier paths, and a third did so again at those that then seemed to decide the barrier. DFT converged those that seemed clearly lower, and ωB97M-V chose among them. B3LYP-D4 binds each of a metal's ligands about 10 kJ/mol more weakly than ωB97M-V. That, and its liking for H₃O⁺, were then allowed for in choosing those forms, the paths and the side wells. All structures are closed shells, so no path by way of radicals, or of the solid's own electrons and holes, was searched.", "structures_and_vibrations": "B3LYP-D4 in PySCF, in a C-PCM continuum of water with SMD's radii (but at least 2 Å for metals), then converged the lowest candidates, followed each saddle downhill to both its ends by relaxations in short steps, and gave the vibrations, by differences of its forces. Its basis is def2-SVP on H to F, and def2-TZVP on heavier atoms without the main groups' f functions, with diffuse functions on N, chalcogens and halogens. Every structure, vibration and energy here is from DFT or beyond. ", "energies": "Final energies are single points by PySCF, in the def2-TZVPD basis with density fitting, in SMD's continuum of water at 25 °C, with SMD18's radii for Br and I and at least 2 Å for each metal. Elements past Kr have def2's scalar-relativistic core potentials, and there is no other relativity, no spin–orbit coupling and no counterpoise correction. The second continuum is C-PCM, with 1.2 times the van der Waals radii (1.32 Å for H, and at least 2.4 Å for metals) and no surface tensions. The values in a vacuum are on the same structures. There most ions with two or more negative charges don't bind their last electrons, which only the basis holds in. CCSD(T) is a composite estimate of its basis limit in a vacuum, with ωB97M-V's solvation energy added: Hartree–Fock in quadruple zeta, MP2's correlation extrapolated from triple and quadruple zeta (both by PySCF), and Psi4's DLPNO-CCSD(T) less its local MP2 in triple zeta, with its normal cut-offs, but for a tight one on pairs and looser ones on triples. The bases are jun-cc-pV(n+d)Z for H, B to F and Al to Cl, cc-pwCVnZ for the d block, and aug-cc-pwCVnZ less its highest diffuse shell for the heavier p block, with core potentials from Cu on. The d block's outer cores and the heavier p block's d shells are correlated, and other cores are frozen. On 14 small reactions of ours, the local approximation was 0.014 eV (0.6% of their mean size) from canonical CCSD(T) on average, and at most 0.04 eV (3%), and bound every complex a little too weakly.", "charges_and_bond_orders": "Charges, Wiberg's bond orders (both in intrinsic atomic orbitals) and frontier levels are ωB97M-V's in SMD. Atoms are numbered by their lines in that point's own structure, and angles are in degrees.", "free_energies": "A free energy adds to each method's energy the zero-point and thermal terms of a rigid rotor and harmonic oscillator, with Grimme's free-rotor entropy for soft modes, at 1 mol/L. Each state is the lowest arrangement that was found for it, with no symmetry number or entropy of conformers, so values are for one bond. Changes of conformer and of hydrogen bonds, the moves of protons away from an intermediate's centre or within the reactants' and products' complexes, and a metal's uptake of water are all taken to be fast.", "barriers_and_rates": "The barrier is the largest rise in free energy along the path, from the separate reactants, their complex, or any intermediate that is reached before that rise's top. B3LYP-D4, with estimated thermal terms, judges which minima off the path are so reached. But where such a minimum seemed deep enough to raise the barrier, and its way in lay within about 30 kJ/mol of that top, ωB97M-V at 25 °C settles it for all methods. Every method's barrier is along the path that is lowest by ωB97M-V, which needn't be its own lowest. Rates are Eyring's, with no tunnelling or recrossing. The continuum is that of pure water at 25 °C at every temperature, which is a rough stand-in for a hot or concentrated bath, and its own entropy is counted in the energy. Bringing molecules together costs a gas's entropy here, so a barrier from the separate reactants probably grows too fast with temperature, by roughly 15 kJ/mol in 100 K, and these rates give no reliable activation energy."}, "known_errors": "These calculations missed their check against measurements, in every method. On 31 measured rates of molecules in water, ωB97M-V's barriers are 13 kJ/mol (17%) off on average, which is over a hundredfold in rate. It orders 49 of 53 clearly different pairs of molecules' rates rightly, but its differences are about as far off as the measured ones are large. Against 19 etch rates of Si, Ge and their compounds, each taken as one site's barrier, it's 27 kJ/mol (30%) off, and orders only 16 of 21 clear pairs rightly, so it doesn't predict selectivities. Its 22 activation energies are 30 kJ/mol (51%) too low on average. No molecule tested an oxidation, fluoride's attack on Si, or any bond of Si or Ge but Si–O, and nothing tested HfO₂, ZrO₂, a low-k film or any III–V compound but AlN. For metals, ωB97M-V's barriers are 15 kJ/mol (29%) too low on average for eight exchanges on dissolved Al and Ga. Against nine etch rates of metals' oxides they are 44 (54%) too low, and order only 8 of 14 clear pairs rightly. In our own tests, three new searches in place of the one, with an earlier and less thorough way of following them up, moved 102 barriers by 4 kJ/mol (6%) on average, 13 of them by over 10, and by at most 26. Converging and vibrating the structures again in a triple-zeta basis on every atom moved 21 smaller cases' barriers by 1.2 kJ/mol (1.4%) on average, and by at most 4. The forces leave out the grid's response. Adding it, on a finer grid, moved 34 structures' free energies by 0.3 kJ/mol on average (0.4% of a typical barrier), and by at most 3.", "separate_reactants": {"about": "The zero of every level is the cluster alone at 1 mol/L, and the etchant together with its waters at 11.1 mol/L, which is pure water's 55.3 shared among such clusters, each in the continuum. Its metal has taken up no more water there, so the other levels include any that it then binds.", "cluster": {"centre": "Zr6", "centre's_charge": 1.84, "centre's_neighbours": [{"atoms": "Zr6–O5", "group": "O(Zr), which leaves", "length_ang": 1.965, "bond_order": 0.93, "charge": -0.84, "hydrogen_bonds_accepted": 0}, {"atoms": "Zr6–O7", "group": "OH", "length_ang": 2.01, "bond_order": 0.8, "charge": -0.86, "hydrogen_bonds_accepted": 1, "angle_from_the_leaving_atom": 103}, {"atoms": "Zr6–O8", "group": "OH", "length_ang": 1.994, "bond_order": 0.86, "charge": -0.87, "hydrogen_bonds_accepted": 0, "angle_from_the_leaving_atom": 111}, {"atoms": "Zr6–O9", "group": "OH", "length_ang": 1.986, "bond_order": 0.89, "charge": -0.86, "hydrogen_bonds_accepted": 0, "angle_from_the_leaving_atom": 114}], "highest_filled_eV": -10.892, "lowest_empty_eV": 0.507}, "etchant_with_its_waters": {"molecules": "5 H₂O", "highest_filled_eV": -11.423, "imaginary_modes_counted_as_real_per_cm": ["6i"]}}, "mechanism": "hydrolysis, in which the metal's uptake of water isn't counted as a step of its own", "lowest_path_found": [{"point": "the reactants' complex", "molecules": "Zr₂H₁₄O₁₁ + H₂O", "free_energy_at_25_C_kJ_per_mol": {"ωB97M-V": -92.1, "PBE0-D3(BJ)": -62.8, "r²SCAN-D4": -87.4, "LC-ωPBE-D3(BJ)": -87.9, "ωB97M-V in C-PCM": -136.4}, "energy_without_thermal_terms_by_ωB97M-V_kJ_per_mol": -163.0, "centre": "Zr6", "centre's_charge": 1.74, "centre's_neighbours": [{"atoms": "Zr6–O5", "group": "OH(Zr), which leaves", "length_ang": 2.15, "bond_order": 0.49, "charge": -0.83, "hydrogen_bonds_accepted": 0}, {"atoms": "Zr6–O7", "group": "OH", "length_ang": 2.011, "bond_order": 0.85, "charge": -0.86, "hydrogen_bonds_accepted": 0, "angle_from_the_leaving_atom": 160}, {"atoms": "Zr6–O8", "group": "OH", "length_ang": 2.041, "bond_order": 0.74, "charge": -0.85, "hydrogen_bonds_accepted": 1, "angle_from_the_leaving_atom": 89}, {"atoms": "Zr6–O9", "group": "OH₂", "length_ang": 2.285, "bond_order": 0.33, "charge": -0.74, "hydrogen_bonds_accepted": 0, "angle_from_the_leaving_atom": 82}, {"atoms": "Zr6–O10", "group": "OH", "length_ang": 2.004, "bond_order": 0.86, "charge": -0.86, "hydrogen_bonds_accepted": 0, "angle_from_the_leaving_atom": 96}, {"atoms": "Zr6–O14", "group": "OH₂", "length_ang": 2.304, "bond_order": 0.32, "charge": -0.74, "hydrogen_bonds_accepted": 0, "angle_from_the_leaving_atom": 79}]}, {"point": "saddle 1", "what": "Between the two ends of its descents, Zr6–O5 breaks.", "unstable_mode_per_cm": "79i", "that_mode_mostly_changes": ["O5–Zr6"], "free_energy_at_25_C_kJ_per_mol": {"ωB97M-V": -41.2, "PBE0-D3(BJ)": -17.9, "r²SCAN-D4": -42.0, "LC-ωPBE-D3(BJ)": -37.7, "ωB97M-V in C-PCM": -77.4}, "energy_without_thermal_terms_by_ωB97M-V_kJ_per_mol": -108.1, "centre": "Zr6", "centre's_charge": 1.77, "centre's_neighbours": [{"atoms": "Zr6–O5", "group": "OH₂(Zr), which leaves", "length_ang": 2.762, "bond_order": 0.1, "charge": -0.71, "hydrogen_bonds_accepted": 0}, {"atoms": "Zr6–O7", "group": "OH", "length_ang": 1.992, "bond_order": 0.89, "charge": -0.85, "hydrogen_bonds_accepted": 0, "angle_from_the_leaving_atom": 172}, {"atoms": "Zr6–O8", "group": "OH", "length_ang": 2.089, "bond_order": 0.65, "charge": -0.88, "hydrogen_bonds_accepted": 1, "angle_from_the_leaving_atom": 82}, {"atoms": "Zr6–O9", "group": "OH", "length_ang": 2.096, "bond_order": 0.61, "charge": -0.86, "hydrogen_bonds_accepted": 1, "angle_from_the_leaving_atom": 78}, {"atoms": "Zr6–O10", "group": "OH", "length_ang": 2.07, "bond_order": 0.68, "charge": -0.91, "hydrogen_bonds_accepted": 1, "angle_from_the_leaving_atom": 64}, {"atoms": "Zr6–O14", "group": "OH", "length_ang": 2.113, "bond_order": 0.6, "charge": -0.86, "hydrogen_bonds_accepted": 1, "angle_from_the_leaving_atom": 82}], "other_imaginary_modes_counted_as_real_per_cm": ["27i"]}, {"point": "the products' complex", "molecules": "2 ZrH₈O₆", "free_energy_at_25_C_kJ_per_mol": {"ωB97M-V": -69.2, "PBE0-D3(BJ)": -39.8, "r²SCAN-D4": -66.9, "LC-ωPBE-D3(BJ)": -64.6, "ωB97M-V in C-PCM": -111.7}, "energy_without_thermal_terms_by_ωB97M-V_kJ_per_mol": -132.4, "centre": "Zr6", "centre's_charge": 1.72, "centre's_neighbours": [{"atoms": "Zr6–O5", "group": "OH₂(Zr), which leaves", "length_ang": 3.936, "bond_order": 0, "charge": -0.73, "hydrogen_bonds_accepted": 0}, {"atoms": "Zr6–O7", "group": "OH", "length_ang": 2.014, "bond_order": 0.84, "charge": -0.87, "hydrogen_bonds_accepted": 0}, {"atoms": "Zr6–O8", "group": "OH", "length_ang": 2.018, "bond_order": 0.83, "charge": -0.87, "hydrogen_bonds_accepted": 0}, {"atoms": "Zr6–O9", "group": "OH₂", "length_ang": 2.354, "bond_order": 0.28, "charge": -0.7, "hydrogen_bonds_accepted": 0}, {"atoms": "Zr6–O10", "group": "OH₂", "length_ang": 2.28, "bond_order": 0.34, "charge": -0.74, "hydrogen_bonds_accepted": 0}, {"atoms": "Zr6–O13", "group": "OH", "length_ang": 2.059, "bond_order": 0.7, "charge": -0.83, "hydrogen_bonds_accepted": 1}, {"atoms": "Zr6–O14", "group": "OH", "length_ang": 2.071, "bond_order": 0.66, "charge": -0.85, "hydrogen_bonds_accepted": 1}]}], "barrier": {"at_25_C_kJ_per_mol": {"ωB97M-V": 51.0, "PBE0-D3(BJ)": 44.9, "r²SCAN-D4": 45.4, "LC-ωPBE-D3(BJ)": 50.3, "ωB97M-V in C-PCM": 59.0}, "range_over_the_methods_kJ_per_mol": 14.1, "that_range_as_percent_of_ωB97M-V's_barrier": 28, "by_ωB97M-V_it_runs": "from the reactants' complex to saddle 1", "its_parts_by_ωB97M-V_kJ_per_mol": {"energy_in_a_vacuum": 39.4, "the_continuum": 15.6, "zero_point_energy": -4.0, "thermal_enthalpy": -1.7, "minus_T_times_entropy": 1.8}, "the_same_rise_by_the_structures'_B3LYP-D4_kJ_per_mol": 48.7}, "rates": [{"celsius": 25, "barrier_by_ωB97M-V_kJ_per_mol": 51.0, "log10_of_the_rate_per_second_in_pure_water": {"ωB97M-V": 3.9, "PBE0-D3(BJ)": 4.9, "r²SCAN-D4": 4.8, "LC-ωPBE-D3(BJ)": 4.0, "ωB97M-V in C-PCM": 2.5}}, {"celsius": 80, "barrier_by_ωB97M-V_kJ_per_mol": 51.7, "log10_of_the_rate_per_second_in_pure_water": {"ωB97M-V": 5.2, "PBE0-D3(BJ)": 6.1, "r²SCAN-D4": 6.1, "LC-ωPBE-D3(BJ)": 5.3, "ωB97M-V in C-PCM": 4.0}}, {"celsius": 160, "barrier_by_ωB97M-V_kJ_per_mol": 52.9, "log10_of_the_rate_per_second_in_pure_water": {"ωB97M-V": 6.6, "PBE0-D3(BJ)": 7.3, "r²SCAN-D4": 7.3, "LC-ωPBE-D3(BJ)": 6.7, "ωB97M-V in C-PCM": 5.6}}], "net_reaction": {"about": "That bond's reaction with the neutral reagent, between separate molecules in the continuum with no explicit water, each at 1 mol/L but for water, which is pure. Against eight measured equilibria, ωB97M-V's net reactions are 28 kJ/mol (109%) too favourable for the four in which HF replaces a borate's OH, and 6 (47%) off on average for the rest.", "smiles": "O + [OH][Zr]([OH])([OH])[O][Zr]([OH])([OH])[OH] >> [OH][Zr]([OH])([OH])[OH] + [OH][Zr]([OH])([OH])[OH]", "free_energy_at_25_C_kJ_per_mol": {"ωB97M-V": 3.5, "PBE0-D3(BJ)": 7.0, "r²SCAN-D4": 6.9, "LC-ωPBE-D3(BJ)": 4.0, "CCSD(T)": 14.0, "ωB97M-V in C-PCM": -0.5}, "energy_without_thermal_terms_by_ωB97M-V_kJ_per_mol": 39.0}, "starts_in_the_search": 10854, "series": ["M(OH)₃–OM(OH)₃, in which what changes is the element M", "Zr(OH)₃–OZr(OH)₃ with each etchant"], "structures_ang": {"the separate cluster": ["O -2.193 0.197 0.410", "Zr -0.830 1.626 0.613", "O -0.705 2.315 2.484", "O -1.152 3.175 -0.607", "O 0.803 0.642 0.095", "Zr 1.154 -1.198 -0.498", "O -0.678 -2.026 -0.481", "O 2.355 -2.143 0.782", "O 2.017 -1.304 -2.283", "H -1.859 -0.671 0.086", "H -0.730 1.782 3.292", "H -1.416 3.128 -1.537", "H -1.011 -2.685 -1.108", "H 2.250 -2.194 1.743", "H 1.997 -0.644 -2.992"], "the reactants' complex": ["O -2.770 1.471 1.464", "Zr -0.806 1.016 1.633", "O -0.638 2.038 3.387", "O -0.832 -0.890 2.423", "O -0.925 -0.091 -0.293", "Zr 0.101 -1.633 -1.386", "O 1.405 -3.102 -1.817", "O 0.452 -0.279 -2.872", "O 1.887 -0.797 -0.231", "O -1.552 -2.484 -2.135", "O -0.577 2.843 0.209", "O 1.269 1.098 1.339", "O 0.757 2.276 -2.023", "O -0.272 -2.679 0.633", "H -3.272 2.137 0.978", "H 0.206 2.172 3.841", "H -0.607 -1.062 3.349", "H -1.709 0.190 -0.790", "H 1.026 -0.470 -3.629", "H 2.443 -1.433 0.244", "H 2.296 -3.297 -1.499", "H -2.121 -3.187 -1.794", "H -0.074 2.635 -0.634", "H -1.405 3.266 -0.067", "H 1.692 -0.023 0.418", "H 1.733 1.911 1.101", "H 0.654 1.336 -2.336", "H 1.707 2.383 -1.862", "H -0.472 -2.041 1.399", "H 0.400 -3.302 0.949"], "saddle 1": ["O -2.777 1.739 1.437", "Zr -0.799 1.529 1.642", "O -0.571 2.173 3.521", "O -1.237 -0.635 2.099", "O -0.633 0.532 -0.431", "Zr 0.696 -1.786 -1.128", "O 1.417 -3.554 -1.697", "O 1.167 -0.664 -2.827", "O 2.199 -0.671 -0.186", "O -1.320 -1.738 -1.595", "O -0.134 3.144 0.670", "O 1.262 0.612 1.801", "O 0.514 1.870 -2.378", "O 0.141 -2.348 0.831", "H -3.517 1.151 1.636", "H -1.089 2.018 4.322", "H -2.167 -0.905 2.049", "H -0.314 1.126 -1.175", "H 0.812 -0.961 -3.678", "H 2.753 -0.107 -0.745", "H 2.121 -3.694 -2.346", "H -1.319 -0.071 -0.800", "H -1.909 -2.411 -1.223", "H 0.150 3.207 -0.253", "H 1.953 1.163 2.198", "H 1.680 0.116 0.999", "H 0.816 0.964 -2.684", "H -0.055 2.210 -3.084", "H -0.686 -1.358 1.599", "H 0.845 -2.649 1.426"], "the products' complex": ["O 0.316 -2.474 -3.502", "Zr -0.502 -0.827 -2.659", "O 0.121 0.515 -4.058", "O 1.492 -0.764 -1.522", "O -0.864 1.110 -1.502", "Zr 0.670 0.771 2.107", "O 1.151 2.625 2.730", "O 1.736 -0.245 3.487", "O -0.967 0.514 3.777", "O 0.082 -1.315 1.396", "O -1.159 -1.598 -0.806", "O -2.363 -1.040 -3.423", "O 1.939 0.791 0.485", "O -1.062 1.245 1.075", "H 1.193 -2.839 -3.324", "H 0.115 1.481 -4.050", "H 1.688 -0.131 -0.750", "H -0.470 1.940 -1.806", "H 1.485 -0.979 4.062", "H -0.674 0.467 4.701", "H 0.829 3.467 2.380", "H -0.411 -1.449 0.500", "H 0.706 -2.048 1.503", "H -2.102 -1.545 -0.596", "H -1.749 1.090 3.768", "H -3.065 -1.579 -3.032", "H 2.312 -0.870 -2.026", "H 2.443 1.585 0.258", "H -1.948 0.942 1.318", "H -0.941 1.162 -0.490"]}, "run_times": ["search by a learned potential (OrbMol-v2) plus a model of solvation (30 atoms): 822 s on 32 vCPUs (AMD EPYC).", "convergence of saddles, with the descents to their ends, by B3LYP-D4 in C-PCM water, in PySCF, 2 runs (30 atoms): 1,039 to 1,045 s each on 16 vCPUs (AMD EPYC, Intel Xeon).", "relaxation of the lowest candidates by B3LYP-D4 in C-PCM water, in PySCF, 3 runs (30 atoms): 488 to 1,058 s each on 16 vCPUs (AMD EPYC, Intel Xeon).", "search by a learned potential (OrbMol-v2) plus a model of solvation, 5 runs (15 to 30 atoms): 187 to 1,233 s each on 16 vCPUs (AMD EPYC, Intel Xeon).", "vibrations by B3LYP-D4 in C-PCM water, in PySCF, 3 runs (30 atoms): 1,291 to 1,377 s each on 32 vCPUs (AMD EPYC, Intel Xeon).", "def2-TZVPD single points in PySCF, in four functionals in SMD water, and in ωB97M-V also in C-PCM and a vacuum, 5 runs (30 atoms): 805 to 1,278 s each on 8 vCPUs (AMD EPYC, Intel Xeon).", "relaxation of the lowest candidates by B3LYP-D4 in C-PCM water, in PySCF (15 atoms): 233 s on 8 vCPUs (AMD EPYC).", "vibrations by B3LYP-D4 in C-PCM water, in PySCF (15 atoms): 340 s on 16 vCPUs (AMD EPYC).", "relaxation of the lowest candidates by B3LYP-D4 in C-PCM water, in PySCF, 3 runs (3 to 15 atoms): 17 to 165 s each on 4 vCPUs (AMD EPYC).", "vibrations by B3LYP-D4 in C-PCM water, in PySCF, 3 runs (3 to 15 atoms): 7 to 242 s each on 4 vCPUs (AMD EPYC).", "search by a learned potential (OrbMol-v2) plus a model of solvation, 2 runs (3 to 9 atoms): 10 to 228 s each on 4 vCPUs (AMD EPYC).", "def2-TZVPD single points in PySCF, in four functionals in SMD water, and in ωB97M-V also in C-PCM and a vacuum, 4 runs (3 to 15 atoms): 18 to 511 s each on 4 vCPUs (AMD EPYC)."]}